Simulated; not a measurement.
{"formula": "Hf3Zr3ZnSb2", "space_group": "P-62m", "property": "plasma frequency and Fermi velocity", "method": {"name": "r²SCAN", "program": "The DFT code and BoltzTraP2 26.3.1", "known_error": "In our tests on 28 metals, its plasma frequencies missed the measured ones by 13% in the median and were mostly too high, most of all in the magnets Fe and FeSn, at 1.7 and 2.6 times the measured."}, "notes": ["BoltzTraP2 interpolated the bands from 108 irreducible k-points. The sums over the Fermi surface are at 300 K, without spin–orbit coupling. The plasma frequency is Drude's, unscreened. All electrons are taken to have one mean free path λ, which isn't calculated. Correlations that make electrons heavier are left out."], "values": {"plasma_frequency_eV": 2.64, "rms_fermi_velocity_1e5_m_per_s": 3.7, "resistivity_times_mean_free_path_1e-16_ohm_m2": 26.4, "lowest_plasma_frequency_eV": 1.53, "highest_plasma_frequency_eV": 4.03, "resistivity_times_mean_free_path_along_best_axis_1e-16_ohm_m2": 11.4, "resistivity_times_mean_free_path_along_worst_axis_1e-16_ohm_m2": 78.8}, "structure": {"cell": {"a": 7.617, "c": 3.842}, "sites": [["Hf", "3f", 0.2408, 0, 0], ["Zr", "3g", 0.5963, 0, 0.5], ["Zn", "1b", 0, 0, 0.5], ["Sb", "2c", "1/3", "2/3", 0]], "relaxed_in": "r²SCAN", "starting_structure": "a calculated one from the Open Quantum Materials Database"}, "ground_state": {"method": "r²SCAN", "program": "dft", "energy_above_hull_meV_per_atom": 0, "magnetic_order": "none"}, "notes_on_the_results": {"notes": ["The plasma frequency is 1.53 eV in the ab plane and 4.03 along c, with a root mean square of 2.64. On their own k-mesh, these sums have 0.42 states per eV and atom at the Fermi level.", "The resistivity times λ is 78.8 × 10⁻¹⁶ Ω m² in the ab plane and 11.4 along c, with a harmonic mean of 26.4."]}, "run_times": {"this_property": ["r²SCAN single point with band energies, 2 runs (9 atoms, 250 k-points): 28 s (bands at 49 k-points) and 42 s (bands at 108 k-points) on 4 vCPUs (AMD EPYC).", "r²SCAN single point with band energies (9 atoms, 250 k-points, bands at 320 k-points): 41 s on 16 vCPUs (AMD EPYC).", "BoltzTraP2, band interpolation and Boltzmann transport, 2 runs (9 atoms, 8 bands): 2 s (49 irreducible k-points) and 2 s (108 irreducible k-points) on 4 vCPUs (Intel Xeon).", "Together these used 16 vCPU-minutes."]}}